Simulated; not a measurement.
{"material": "A free film of polar orthorhombic (Pca2₁) HfO2 with (110) faces, 5 layers of cations thick, at its crystal's own lattice, bare", "series": ["A free film of polar orthorhombic (Pca2₁) HfO2 with (110) faces, at its crystal's own lattice, bare. What changes is the thickness.", "A free film of HfO2 with faces that come from the fluorite cube's {110}, 5 layers of cations thick, at its crystal's own lattice, bare. What changes is the phase and its face.", "A free film of a compound in the phase polar orthorhombic (Pca2₁) with (110) faces, 5 layers of cations thick, at its crystal's own lattice, bare. What changes is the compound."], "method": "Plane-wave PAW DFT in VASP 6.6.1, with static nuclei and a 600 eV cutoff, on a neutral periodic film of Hf10O20 with 14 Å of vacuum and a dipole correction. It was cut from the crystal's r²SCAN+rVV10 structure (indexed on a cell of 5.225, 5.015 and 5.038 Å at 90.0°, 90.0° and 90.0°), with a face of 5.038 × 7.242 Å at 90.0°. Energies are on a 2×1 k-mesh that is shifted off Γ. Levels are on a 2×2 one with Γ, which can miss a band's edge, and so are HSE06's energies, as differences from r²SCAN+rVV10's. One-shot HSE06 is HSE06's energy and levels on r²SCAN+rVV10's orbitals, without self-consistency. There is no vibrational energy, substrate or electrode. The learned potential PET-MAD, with an electrostatic term of ours, relaxed 464 arrangements of a face on 1 cut between the layers of cations, with the inside held, and then 18 whole films. It also relaxed 1 start made from the forms that like films take at another thickness or strain, in a smaller cell or in a like compound. With steps from PET-MAD, r²SCAN+rVV10 relaxed 2 structures, and this is the lowest that keeps the phase. The others ended +0.14 eV from it. No larger cell was searched, and no other phase unless this film or a like one fell into it. Every atom was free, with no symmetry. The other functionals' values are single points on that structure and on its crystal's. By our own marks, a film keeps its phase if at most a twentieth of its middle layers' bonds break, as few are new, and as vectors they lie within 0.35 Å of the crystal's on average. A bond that moves by over 1.2 Å counts as broken.", "known_errors": ["r²SCAN+rVV10's bare surface energies, as means over Wulff shapes, against 17 measured on oxides, nearly all by calorimetry on powders: 28% off on average (our mark is 25%), and 7 are too large in size; the changes between them are 79% off (mark 50%), and 37 of 49 go the right way. This missed our marks. The measurements disagree too: monoclinic ZrO2 has 3.45 J/m² by its heat of solution (Radha et al., 2009), and 1.93 by that of adsorbing water (Drazin and Castro, 2015).", "r²SCAN+rVV10's shifts of the outer atoms, against 18 from diffraction on TiO2, Al2O3, MgO and ZnO: 64% off on average (our mark is 40%), and 12 are too large in size; 16 of 18 have the right sign. This missed our marks.", "The crystals' ionisation energies in HSE06, one-shot or self-consistent, against 9 from photoemission on oxides and GaN: 7% off on average (our mark is 10%), and 3 are too large in size; the changes between them are 71% off (mark 50%), and 24 of 27 go the right way. This missed our marks.", "A search with twice the effort, from another seed, found a lower form, by over 0.02 J/m², in 0 of 40 bare films that keep their phase. The largest gain was 0.00 J/m², or 0% of their mean surface energy.", "The records give the forms so found, but a film with no such start may have missed as much.", "In PBEsol, Quantum ESPRESSO's energies for each area differ from VASP's by 1.1% on average, in 82 of our bare films.", "On average over the 348 of our bare HfO2 films that had both, one-shot HSE06 differs from self-consistent HSE06 by 0.3% in the energy for each area, +0.05 eV (+0.6%) in the ionisation energy and +0.13 eV (+2.5%) in the gap.", "Another code, our DFT code, with its own PAW files, puts the polar, antipolar and tetragonal crystals' r²SCAN+rVV10 energies over the monoclinic's within 2.1 meV per cation of VASP's, and within 3.5%."], "thickness_at_the_crystal's_density_nm": 0.9, "r²SCAN+rVV10_phase": "Of the 39 bonds that its middle has as cut, it has broken 0, and it has made 0 new. As vectors they lie 0.10 Å from the crystal's. The coordination there is 6.8. So it keeps its phase.", "energies": {"about": "The film's energy over that of its crystal, for the area of its two faces, so it's their mean.", "surface_energy_J_per_m2": {"r²SCAN+rVV10": 2.179, "r²SCAN": 1.926, "PBEsol": 1.798, "LDA": 2.024, "one-shot HSE06": 1.776, "HSE06": 1.769, "spread_as_percent_of_the_main_value": 19}, "the_compound's_usual_phase": "monoclinic (P2₁/c)", "the_film's_energy_over_that_phase's_crystal_meV_per_cation": {"r²SCAN+rVV10": 1037.3, "r²SCAN": 938.6, "PBEsol": 879.0, "LDA": 970.4, "one-shot HSE06": 880.7, "HSE06": 878.1}, "its_own_crystal's_part_of_that_meV_per_cation": {"r²SCAN+rVV10": 44.8, "r²SCAN": 61.7, "PBEsol": 60.0, "LDA": 48.6, "one-shot HSE06": 71.9, "HSE06": 72.4}}, "r²SCAN+rVV10_stress": {"about": "The film's stress beyond its crystal's, as the mean of its two faces. It's positive where a face would shrink, and x is along the cell's first axis.", "surface_stress_N_per_m": {"xx": -1.83, "yy": 3.76, "xy": 0.78}}, "r²SCAN+rVV10_polarisation": {"cations'_mean_shift_against_the_anions_along_x_y_and_the_normal_A": {"in_the_crystal": [-0.287, 0.0, 0.0], "in_the_film's_middle": [-0.269, 0.003, 0.009]}, "about_that_shift": "The film's is the crystal's, plus the mean change in each middle cation's offset from the centre of the 8 anions that are its nearest in the unstrained crystal. ", "that_shift_in_the_middle_along_the_crystal's_as_percent_of_it": 94}, "levels_eV": {"the_top's_vacuum_over_the_bottom's": {"r²SCAN+rVV10": 0.1, "r²SCAN": 0.11, "PBEsol": 0.11, "LDA": 0.1, "HSE06": 0.1}, "about_the_edges": "Against the vacuum beside each face. The film's own edges are its last filled and first empty levels, wherever in the film they lie. The crystal's edges are those of the bulk, placed by the mean potential at the middle layers' cations, so they leave out surface states and confinement.", "the_film's_own_edges": {"r²SCAN+rVV10": {"top": {"ionisation_energy": 5.46, "electron_affinity": 1.8}, "bottom": {"ionisation_energy": 5.36, "electron_affinity": 1.71}, "gap": 3.66}, "one-shot HSE06": {"top": {"ionisation_energy": 6.23, "electron_affinity": 1.57}, "bottom": {"ionisation_energy": 6.14, "electron_affinity": 1.48}, "gap": 4.66}, "HSE06": {"top": {"ionisation_energy": 6.16, "electron_affinity": 1.63}, "bottom": {"ionisation_energy": 6.06, "electron_affinity": 1.52}, "gap": 4.53}}, "the_crystal's_edges": {"r²SCAN+rVV10": {"top": {"ionisation_energy": 6.34, "electron_affinity": 1.33}, "bottom": {"ionisation_energy": 6.25, "electron_affinity": 1.24}, "gap": 5.01}, "one-shot HSE06": {"top": {"ionisation_energy": 7.1, "electron_affinity": 0.83}, "bottom": {"ionisation_energy": 7.0, "electron_affinity": 0.73}, "gap": 6.27}, "HSE06": {"top": {"ionisation_energy": 7.03, "electron_affinity": 0.85}, "bottom": {"ionisation_energy": 6.93, "electron_affinity": 0.75}, "gap": 6.18}}}, "r²SCAN+rVV10_structure": {"about": "Coordinations are Hoppe's effective ones, with their weighted bond lengths. An anion's charge is Bader's, with its hydrogens'. A face's anions are those down to 1.2 Å under its outer layer of cations.", "space_group_within_0.05_A": "P1", "its_cut_leaves_two_like_faces": false, "the_crystal": {"coordination": 6.8, "bond_A": 2.131, "bader_charge_e": 2.66, "anions": ["4 O on 3 cations at 2.10 Å, -1.32 e", "4 O on 4 cations at 2.17 Å, -1.34 e"]}, "layers_of_cations_from_the_top": {"coordination": [4.5, 6.7, 6.8, 6.7, 5.3], "bond_A": [2.032, 2.133, 2.126, 2.127, 2.061], "bader_charge_e": [2.57, 2.65, 2.66, 2.65, 2.58]}, "spacings_between_them_A": [1.847, 1.606, 2.154, 1.328], "their_changes_from_the_crystal's_percent": [-9.8, 2.3, 5.2, -15.5], "each_face's_anions_and_any_foreign_ones_inside": {"top": ["2 O on 2 cations at 2.00 Å, -1.27 e", "2 O on 3 cations at 2.16 Å, -1.32 e"], "bottom": ["1 O on 2 cations at 2.01 Å, -1.26 e", "4 O on 3 cations at 2.10 Å, -1.31 e"]}, "cell_A": [[5.038, 0.0, 0.0], [0.0, 7.242, 0.0], [0.0, 0.0, 22.2]], "fractional_positions": {"O": "0.1915 0.2928 0.6851; 0.9933 0.7657 0.6454; 0.4803 0.7681 0.6447; 0.6296 0.1369 0.6368; 0.4987 0.4758 0.5783; 0.1211 0.0990 0.5737; 0.9927 0.4678 0.5723; 0.6153 0.9640 0.5336; 0.1146 0.7614 0.5195; 0.4936 0.2586 0.4807; 0.6088 0.6360 0.4792; 0.9965 0.2452 0.4751; 0.1017 0.5620 0.4144; 0.4915 0.9577 0.4136; 0.9958 0.9490 0.4092; 0.6009 0.4479 0.3749; 0.0797 0.2414 0.3397; 0.4901 0.7346 0.3236; 0.5710 0.1181 0.3157; 0.0065 0.7215 0.3149", "Hf": "0.2774 0.0352 0.6509; 0.2309 0.5389 0.6441; 0.7440 0.7259 0.5716; 0.7445 0.2317 0.5570; 0.2540 0.4920 0.4959; 0.2447 0.0087 0.4879; 0.7454 0.7166 0.3950; 0.7425 0.1942 0.3948; 0.2596 0.9638 0.3356; 0.2436 0.5042 0.3346"}}, "run_times": ["a crystal's r²SCAN+rVV10 relaxation in VASP, with steps from PET-MAD (12 atoms): 430 s on 8 vCPUs (AMD EPYC).", "a search of the faces with the learned potential PET-MAD, 2 runs (30 atoms): 189 to 407 s each on 16 vCPUs (Intel Xeon).", "a film's r²SCAN+rVV10 relaxation in VASP, with steps from PET-MAD, 2 runs (30 atoms): 251 to 275 s each on 16 vCPUs (AMD EPYC, Intel Xeon).", "relaxations with the learned potential PET-MAD (30 atoms): 40 s on 8 vCPUs (Intel Xeon).", "a film's single points in VASP, in r²SCAN+rVV10, r²SCAN, PBEsol and the LDA, with Bader's charges by critic2 (30 atoms): 291 s on 16 vCPUs (AMD EPYC).", "a film's one-shot HSE06 single point in VASP, after one in r²SCAN+rVV10 (30 atoms): 217 s on 16 vCPUs (AMD EPYC).", "a film's HSE06 single point in VASP, after one in r²SCAN+rVV10 (30 atoms): 1,744 s on 16 vCPUs (AMD EPYC).", "a crystal's single points in VASP, in r²SCAN+rVV10, r²SCAN, PBEsol and the LDA, with Bader's charges by critic2, 2 runs (12 atoms): 138 to 257 s each on 8 vCPUs (AMD EPYC, Intel Xeon).", "a crystal's one-shot HSE06 single point in VASP, after one in r²SCAN+rVV10, 3 runs (12 atoms): 124 to 135 s each on 8 vCPUs (AMD EPYC, Intel Xeon).", "a crystal's HSE06 single point in VASP, after one in r²SCAN+rVV10, 3 runs (12 atoms): 583 to 1,012 s each on 32 vCPUs (AMD EPYC).", "a crystal's r²SCAN+rVV10 relaxation in VASP, with steps from PET-MAD (12 atoms): 473 s on 16 vCPUs (AMD EPYC).", "a crystal's single points in VASP, in r²SCAN+rVV10, r²SCAN, PBEsol and the LDA, with Bader's charges by critic2 (12 atoms): 176 s on 16 vCPUs (AMD EPYC)."]}